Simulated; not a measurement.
{"formula": "Ir2ZrAl", "space_group": "P4/mmm", "property": "orbital make-up of the electronic states", "method": {"name": "r²SCAN, with Löwdin's projections of the states", "program": "our DFT code", "known_error": "In our tests on 61 crystals, our DFT code and VASP agreed within 0.05 eV on a centre and 1 point on a share nine times in ten, but another choice of orbitals often changes a share by 10 to 60% of itself, and typically moves a centre by 0.1 eV, or by 0.3 for an early metal's d and 0.7 for a metal's p."}, "notes": ["Our DFT code projects the states on free atoms' orbitals, made orthogonal by Löwdin's method, and our own script averages over energy, so counts and shares are approximate.", "A shell's centre is the mean energy of the middle 80% of its filled states, over all its element's atoms, and its marks are the means around their 10% and 90% points. Its count includes its share of the bonds, so a formally empty shell has one too.", "Energies are from the Fermi level, and states are counted down to −12 eV, or −17 for Zr 4d and Al 3p. A shell may have gaps between its marks, so its centre is a mean and needn't be a level. Weight in a distant band can pull a mark far out, and the centre too.", "Densities of states are of both spins, and are converged to about 5%, except beside narrow peaks and in dips. Those at the Fermi level are averaged over about 0.1 eV, so beside a steep edge they take in its tail.", "The rest of the states lies in shells that aren't named, such as most elements' outer s, or in no orbital, as between the atoms. Most metals' empty p shells aren't projected on, so their neighbours' counts and shares take in part of that weight.", "These states are calculated without spin–orbit coupling, which would split Ir 5d."], "caution": "The crystal's structure or ground state is in some doubt; see the notes after the results.", "values": {"filled_shells": {"Ir 5d": {"electrons_per_atom": 8.1, "centre_eV": -3.14, "lower_mark_eV": -5.3, "upper_mark_eV": -1.4}, "Zr 4d": {"electrons_per_atom": 3.0, "centre_eV": -2.93, "lower_mark_eV": -5.2, "upper_mark_eV": -0.5}, "Al 3p": {"electrons_per_atom": 2.2, "centre_eV": -4.56, "lower_mark_eV": -8.0, "upper_mark_eV": -1.0}}, "states_at_the_fermi_level_per_eV_per_atom": 0.39, "mean_states_per_eV_per_atom_in_ranges_from_the_fermi_level": {"−1.5 to 0 eV": 0.52, "−0.3 to 0 eV": 0.41, "0 to 0.3 eV": 0.45, "0 to 1.5 eV": 0.46}, "shares_at_the_fermi_level_percent": {"Zr 4d": 39, "Ir 5d": 37, "Al 3p": 9, "the rest": 16}, "states_at_the_fermi_level_per_eV_per_atom_of_its_element": {"Ir 5d": 0.29, "Zr 4d": 0.61, "Al 3p": 0.13}}, "structure": {"cell": {"a": 3.004, "c": 6.879}, "sites": [["Ir", "2g", 0, 0, 0.2786], ["Zr", "1c", 0.5, 0.5, 0], ["Al", "1d", 0.5, 0.5, 0.5]], "relaxed_in": "r²SCAN", "starting_structure": "a calculated one from the Alexandria database"}, "ground_state": {"method": "r²SCAN", "program": "our DFT code", "energy_above_hull_meV_per_atom": 39, "magnetic_order": "none"}, "notes_on_the_results": {"notes": ["Within 1.5 eV of the Fermi level the density of states, per eV and atom and averaged over about 0.1 eV, is highest (0.87) at the lower end of that range. Within 1.5 eV of the Fermi level it is lowest (0.34) at +0.95 eV.", "The remaining notes are on the crystal's structure and ground state.", "Another structure of this formula, one from Alexandria in space group I4/mmm, lies 28 meV per atom below the crystal."]}, "run_times": {"this_property": ["Our DFT code, r²SCAN single point with density of states (4 atoms, 720 k-points, 4,840-point k-mesh for the density of states): 18 s on 4 vCPUs (AMD EPYC)."]}}